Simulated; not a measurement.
{"formula": "CaLaGaO4", "space_group": "Pnma", "property": "shifts of the vibrations at Γ with pressure", "method": {"name": "harmonic modes at Γ, from force constants by perturbation theory in r²SCAN, in cells with 2% less and more volume, with the shape and atoms relaxed", "program": "The DFT code, with our own scripts for the modes and their slopes", "known_error": "In our tests on 14 insulators without moments, half of 62 measured slopes, all under 10 cm⁻¹ per GPa, were met within 0.4, and nine in ten within 1.1."}, "notes": ["A Grüneisen parameter is −d ln ν/d ln V, and a slope is that times the frequency over the bulk modulus, both at zero pressure and 0 K.", "In our tests, two codes' Grüneisen parameters differed by up to 0.15 for lines above 170 cm⁻¹, and mostly by up to 0.4 for those from 90 to 150, and none under 90 was compared. For a line near 90 cm⁻¹ that pressure softens fast, they were −5.9 and −4.4.", "Polar modes are taken at their transverse frequencies.", "The remaining notes are on the crystal's structure and ground state.", "A measured crystal that otherwise matches it is reported with a distortion to a lower symmetry, which the calculated one lacks.", "The gap in r²SCAN is typically 20 to 30% too narrow, by our tests."], "caution": "The crystal's structure or ground state is in some doubt; see the notes after the results.", "structure": {"cell": {"a": 11.805, "b": 6.864, "c": 5.343}, "sites": [["Ca", "4a", 0, 0, 0], ["La", "4c", 0.2201, 0.25, 0.4874], ["Ga", "4c", 0.4107, 0.25, 0.9315], ["O", "4c", 0.0521, 0.25, 0.7263], ["O", "4c", 0.4098, 0.25, 0.271], ["O", "8d", 0.1611, 0.54, 0.2704]], "relaxed_in": "r²SCAN", "starting_structure": "a measured one from the Crystallography Open Database"}, "values": {"highest_mode_slope_cm-1_per_GPa": 6.5, "highest_mode_gruneisen_parameter": 1.13, "least_gruneisen_parameter_of_modes_from_50_cm-1": -0.9, "modes": [{"frequency_cm-1": 69, "symmetry": "B3g", "allowed_in": "Raman", "gruneisen_parameter": -0.2, "slope_cm-1_per_GPa": -0.1, "kinetic_energy_and_motion": "La 80%"}, {"frequency_cm-1": 73, "symmetry": "Au", "allowed_in": "neither Raman nor infrared", "gruneisen_parameter": -0.9, "slope_cm-1_per_GPa": -0.6, "kinetic_energy_and_motion": "Ga 31%, Ca 26%, La 23%"}, {"frequency_cm-1": 82, "symmetry": "Ag", "allowed_in": "Raman", "gruneisen_parameter": 0.6, "slope_cm-1_per_GPa": 0.5, "kinetic_energy_and_motion": "La 86%"}, {"frequency_cm-1": 99, "symmetry": "B3u", "allowed_in": "infrared", "gruneisen_parameter": 0.5, "slope_cm-1_per_GPa": 0.5, "kinetic_energy_and_motion": "Ga 37%, Ca 30%, O 25%; shifts GaO₄ groups"}, {"frequency_cm-1": 107, "symmetry": "Ag", "allowed_in": "Raman", "gruneisen_parameter": 0.0, "slope_cm-1_per_GPa": 0.0, "kinetic_energy_and_motion": "La 63%, Ga 28%"}, {"frequency_cm-1": 108, "symmetry": "B2g", "allowed_in": "Raman", "gruneisen_parameter": 0.2, "slope_cm-1_per_GPa": 0.2, "kinetic_energy_and_motion": "La 72%, Ga 21%"}, {"frequency_cm-1": 115, "symmetry": "B1g", "allowed_in": "Raman", "gruneisen_parameter": 0.4, "slope_cm-1_per_GPa": 0.4, "kinetic_energy_and_motion": "La 54%, Ga 38%"}, {"frequency_cm-1": 121, "symmetry": "B3u", "allowed_in": "infrared", "gruneisen_parameter": 0.7, "slope_cm-1_per_GPa": 0.8, "kinetic_energy_and_motion": "La 84%"}, {"frequency_cm-1": 121, "symmetry": "B1u", "allowed_in": "infrared", "gruneisen_parameter": 0.4, "slope_cm-1_per_GPa": 0.4, "kinetic_energy_and_motion": "La 88%"}, {"frequency_cm-1": 123, "symmetry": "B2u", "allowed_in": "infrared", "gruneisen_parameter": 0.5, "slope_cm-1_per_GPa": 0.5, "kinetic_energy_and_motion": "La 44%, Ca 34%, O 18%"}, {"frequency_cm-1": 125, "symmetry": "B1u", "allowed_in": "infrared", "gruneisen_parameter": 0.4, "slope_cm-1_per_GPa": 0.4, "kinetic_energy_and_motion": "La 39%, Ga 35%"}, {"frequency_cm-1": 125, "symmetry": "Au", "allowed_in": "neither Raman nor infrared", "gruneisen_parameter": -0.2, "slope_cm-1_per_GPa": -0.2, "kinetic_energy_and_motion": "La 30%, Ca 30%, O 24%"}, {"frequency_cm-1": 139, "symmetry": "B2g", "allowed_in": "Raman", "gruneisen_parameter": 0.9, "slope_cm-1_per_GPa": 1.1, "kinetic_energy_and_motion": "La 64%, Ga 18%, O 18%"}, {"frequency_cm-1": 144, "symmetry": "Au", "allowed_in": "neither Raman nor infrared", "gruneisen_parameter": 0.0, "slope_cm-1_per_GPa": 0.0, "kinetic_energy_and_motion": "Ca 52%, La 19%, O 17%"}, {"frequency_cm-1": 151, "symmetry": "B2u", "allowed_in": "infrared", "gruneisen_parameter": 0.1, "slope_cm-1_per_GPa": 0.1, "kinetic_energy_and_motion": "Ca 46%, Ga 30%, O 15%"}, {"frequency_cm-1": 170, "symmetry": "B1u", "allowed_in": "infrared", "gruneisen_parameter": 0.98, "slope_cm-1_per_GPa": 1.4, "kinetic_energy_and_motion": "Ga 52%, O 21%, La 16%; shifts GaO₄ groups"}, {"frequency_cm-1": 173, "symmetry": "B3g", "allowed_in": "Raman", "gruneisen_parameter": 1.41, "slope_cm-1_per_GPa": 2.1, "kinetic_energy_and_motion": "Ga 64%, O 18%, La 18%; shifts GaO₄ groups"}, {"frequency_cm-1": 178, "symmetry": "Ag", "allowed_in": "Raman", "gruneisen_parameter": 1.26, "slope_cm-1_per_GPa": 2.0, "kinetic_energy_and_motion": "Ga 46%, La 36%, O 19%"}, {"frequency_cm-1": 184, "symmetry": "B1g", "allowed_in": "Raman", "gruneisen_parameter": 1.45, "slope_cm-1_per_GPa": 2.3, "kinetic_energy_and_motion": "La 40%, Ga 38%, O 21%"}, {"frequency_cm-1": 186, "symmetry": "B2g", "allowed_in": "Raman", "gruneisen_parameter": 0.52, "slope_cm-1_per_GPa": 0.8, "kinetic_energy_and_motion": "Ga 55%, La 30%"}, {"frequency_cm-1": 188, "symmetry": "B3u", "allowed_in": "infrared", "gruneisen_parameter": 1.11, "slope_cm-1_per_GPa": 1.8, "kinetic_energy_and_motion": "Ga 41%, La 24%, Ca 20%"}, {"frequency_cm-1": 188, "symmetry": "Ag", "allowed_in": "Raman", "gruneisen_parameter": 1.21, "slope_cm-1_per_GPa": 2.0, "kinetic_energy_and_motion": "Ga 57%, O 31%; shifts GaO₄ groups"}, {"frequency_cm-1": 194, "symmetry": "B2u", "allowed_in": "infrared", "gruneisen_parameter": 0.85, "slope_cm-1_per_GPa": 1.4, "kinetic_energy_and_motion": "Ca 92%"}, {"frequency_cm-1": 198, "symmetry": "B1u", "allowed_in": "infrared", "gruneisen_parameter": 0.45, "slope_cm-1_per_GPa": 0.8, "kinetic_energy_and_motion": "Ca 76%"}, {"frequency_cm-1": 198, "symmetry": "Au", "allowed_in": "neither Raman nor infrared", "gruneisen_parameter": 1.24, "slope_cm-1_per_GPa": 2.1, "kinetic_energy_and_motion": "Ca 77%"}, {"frequency_cm-1": 208, "symmetry": "B2g", "allowed_in": "Raman", "gruneisen_parameter": 0.82, "slope_cm-1_per_GPa": 1.5, "kinetic_energy_and_motion": "Ga 55%, La 24%, O 20%; shifts GaO₄ groups"}, {"frequency_cm-1": 218, "symmetry": "B3u", "allowed_in": "infrared", "gruneisen_parameter": 1.59, "slope_cm-1_per_GPa": 3.0, "kinetic_energy_and_motion": "Ca 50%, La 27%, O 22%"}, {"frequency_cm-1": 229, "symmetry": "B3g", "allowed_in": "Raman", "gruneisen_parameter": 2.01, "slope_cm-1_per_GPa": 4.0, "kinetic_energy_and_motion": "O 97%; turns GaO₄ groups"}, {"frequency_cm-1": 243, "symmetry": "B2u", "allowed_in": "infrared", "gruneisen_parameter": 2.83, "slope_cm-1_per_GPa": 6.0, "kinetic_energy_and_motion": "O 62%, Ca 36%; turns GaO₄ groups"}, {"frequency_cm-1": 252, "symmetry": "B1g", "allowed_in": "Raman", "gruneisen_parameter": 1.89, "slope_cm-1_per_GPa": 4.2, "kinetic_energy_and_motion": "O 99%; turns GaO₄ groups"}, {"frequency_cm-1": 261, "symmetry": "Au", "allowed_in": "neither Raman nor infrared", "gruneisen_parameter": 2.79, "slope_cm-1_per_GPa": 6.4, "kinetic_energy_and_motion": "O 60%, Ca 38%"}, {"frequency_cm-1": 265, "symmetry": "B2u", "allowed_in": "infrared", "gruneisen_parameter": 0.87, "slope_cm-1_per_GPa": 2.0, "kinetic_energy_and_motion": "Ca 47%, O 33%, Ga 21%"}, {"frequency_cm-1": 269, "symmetry": "Ag", "allowed_in": "Raman", "gruneisen_parameter": 1.51, "slope_cm-1_per_GPa": 3.5, "kinetic_energy_and_motion": "O 99%; stretches La–O"}, {"frequency_cm-1": 270, "symmetry": "B1u", "allowed_in": "infrared", "gruneisen_parameter": 2.35, "slope_cm-1_per_GPa": 5.5, "kinetic_energy_and_motion": "Ca 64%, O 28%"}, {"frequency_cm-1": 272, "symmetry": "Au", "allowed_in": "neither Raman nor infrared", "gruneisen_parameter": 1.1, "slope_cm-1_per_GPa": 2.6, "kinetic_energy_and_motion": "Ca 49%, O 25%, Ga 19%"}, {"frequency_cm-1": 276, "symmetry": "B2g", "allowed_in": "Raman", "gruneisen_parameter": 1.52, "slope_cm-1_per_GPa": 3.7, "kinetic_energy_and_motion": "O 100%; turns GaO₄ groups"}, {"frequency_cm-1": 280, "symmetry": "B3u", "allowed_in": "infrared", "gruneisen_parameter": 1.49, "slope_cm-1_per_GPa": 3.6, "kinetic_energy_and_motion": "Ca 70%"}, {"frequency_cm-1": 283, "symmetry": "B3g", "allowed_in": "Raman", "gruneisen_parameter": 1.44, "slope_cm-1_per_GPa": 3.6, "kinetic_energy_and_motion": "O 100%; turns GaO₄ groups"}, {"frequency_cm-1": 286, "symmetry": "B1u", "allowed_in": "infrared", "gruneisen_parameter": 1.15, "slope_cm-1_per_GPa": 2.9, "kinetic_energy_and_motion": "O 81%; turns GaO₄ groups"}, {"frequency_cm-1": 297, "symmetry": "B1g", "allowed_in": "Raman", "gruneisen_parameter": 1.29, "slope_cm-1_per_GPa": 3.4, "kinetic_energy_and_motion": "O 98%"}, {"frequency_cm-1": 303, "symmetry": "B2u", "allowed_in": "infrared", "gruneisen_parameter": 2.11, "slope_cm-1_per_GPa": 5.6, "kinetic_energy_and_motion": "O 95%; turns GaO₄ groups"}, {"frequency_cm-1": 307, "symmetry": "B3u", "allowed_in": "infrared", "gruneisen_parameter": 1.52, "slope_cm-1_per_GPa": 4.1, "kinetic_energy_and_motion": "O 86%"}, {"frequency_cm-1": 314, "symmetry": "Au", "allowed_in": "neither Raman nor infrared", "gruneisen_parameter": 1.78, "slope_cm-1_per_GPa": 4.9, "kinetic_energy_and_motion": "O 85%; turns GaO₄ groups"}, {"frequency_cm-1": 315, "symmetry": "B2u", "allowed_in": "infrared", "gruneisen_parameter": 1.65, "slope_cm-1_per_GPa": 4.5, "kinetic_energy_and_motion": "O 74%, Ca 20%; bends GaO₄ groups"}, {"frequency_cm-1": 317, "symmetry": "B3u", "allowed_in": "infrared", "gruneisen_parameter": 1.28, "slope_cm-1_per_GPa": 3.5, "kinetic_energy_and_motion": "O 59%, Ca 30%; bends GaO₄ groups"}, {"frequency_cm-1": 324, "symmetry": "B3g", "allowed_in": "Raman", "gruneisen_parameter": 1.81, "slope_cm-1_per_GPa": 5.1, "kinetic_energy_and_motion": "O 98%; bends GaO₄ groups"}, {"frequency_cm-1": 325, "symmetry": "Au", "allowed_in": "neither Raman nor infrared", "gruneisen_parameter": 1.63, "slope_cm-1_per_GPa": 4.6, "kinetic_energy_and_motion": "O 85%; bends GaO₄ groups"}, {"frequency_cm-1": 326, "symmetry": "B1u", "allowed_in": "infrared", "gruneisen_parameter": 1.55, "slope_cm-1_per_GPa": 4.4, "kinetic_energy_and_motion": "Ca 58%, O 32%; stretches La–O"}, {"frequency_cm-1": 331, "symmetry": "B1g", "allowed_in": "Raman", "gruneisen_parameter": 1.87, "slope_cm-1_per_GPa": 5.4, "kinetic_energy_and_motion": "O 98%; stretches La–O"}, {"frequency_cm-1": 331, "symmetry": "B3u", "allowed_in": "infrared", "gruneisen_parameter": 1.2, "slope_cm-1_per_GPa": 3.5, "kinetic_energy_and_motion": "Ca 72%, O 16%"}, {"frequency_cm-1": 332, "symmetry": "Ag", "allowed_in": "Raman", "gruneisen_parameter": 1.77, "slope_cm-1_per_GPa": 5.1, "kinetic_energy_and_motion": "O 92%; bends GaO₄ groups"}, {"frequency_cm-1": 347, "symmetry": "Au", "allowed_in": "neither Raman nor infrared", "gruneisen_parameter": 1.5, "slope_cm-1_per_GPa": 4.6, "kinetic_energy_and_motion": "O 87%; bends GaO₄ groups"}, {"frequency_cm-1": 349, "symmetry": "B2u", "allowed_in": "infrared", "gruneisen_parameter": 1.53, "slope_cm-1_per_GPa": 4.7, "kinetic_energy_and_motion": "O 88%; bends GaO₄ groups"}, {"frequency_cm-1": 351, "symmetry": "B2g", "allowed_in": "Raman", "gruneisen_parameter": 1.74, "slope_cm-1_per_GPa": 5.3, "kinetic_energy_and_motion": "O 98%; bends GaO₄ groups"}, {"frequency_cm-1": 354, "symmetry": "B1u", "allowed_in": "infrared", "gruneisen_parameter": 1.25, "slope_cm-1_per_GPa": 3.9, "kinetic_energy_and_motion": "O 58%, Ca 28%; bends GaO₄ groups"}, {"frequency_cm-1": 368, "symmetry": "Ag", "allowed_in": "Raman", "gruneisen_parameter": 0.86, "slope_cm-1_per_GPa": 2.8, "kinetic_energy_and_motion": "O 86%; bends GaO₄ groups"}, {"frequency_cm-1": 374, "symmetry": "B1u", "allowed_in": "infrared", "gruneisen_parameter": 1.28, "slope_cm-1_per_GPa": 4.2, "kinetic_energy_and_motion": "O 78%; bends GaO₄ groups"}, {"frequency_cm-1": 388, "symmetry": "B3u", "allowed_in": "infrared", "gruneisen_parameter": 1.41, "slope_cm-1_per_GPa": 4.8, "kinetic_energy_and_motion": "O 78%, Ga 19%; bends GaO₄ groups"}, {"frequency_cm-1": 404, "symmetry": "B1u", "allowed_in": "infrared", "gruneisen_parameter": 1.34, "slope_cm-1_per_GPa": 4.7, "kinetic_energy_and_motion": "O 86%; bends GaO₄ groups"}, {"frequency_cm-1": 428, "symmetry": "B3g", "allowed_in": "Raman", "gruneisen_parameter": 0.81, "slope_cm-1_per_GPa": 3.0, "kinetic_energy_and_motion": "O 90%; bends GaO₄ groups"}, {"frequency_cm-1": 432, "symmetry": "B3u", "allowed_in": "infrared", "gruneisen_parameter": 1.11, "slope_cm-1_per_GPa": 4.2, "kinetic_energy_and_motion": "O 88%; stretches La–O"}, {"frequency_cm-1": 433, "symmetry": "B1g", "allowed_in": "Raman", "gruneisen_parameter": 0.77, "slope_cm-1_per_GPa": 2.9, "kinetic_energy_and_motion": "O 90%; bends GaO₄ groups"}, {"frequency_cm-1": 437, "symmetry": "Ag", "allowed_in": "Raman", "gruneisen_parameter": 1.23, "slope_cm-1_per_GPa": 4.7, "kinetic_energy_and_motion": "O 85%; bends GaO₄ groups"}, {"frequency_cm-1": 451, "symmetry": "B2g", "allowed_in": "Raman", "gruneisen_parameter": 1.13, "slope_cm-1_per_GPa": 4.5, "kinetic_energy_and_motion": "O 81%, Ga 16%; bends GaO₄ groups"}, {"frequency_cm-1": 475, "symmetry": "B2g", "allowed_in": "Raman", "gruneisen_parameter": 0.95, "slope_cm-1_per_GPa": 3.9, "kinetic_energy_and_motion": "O 88%; bends GaO₄ groups"}, {"frequency_cm-1": 514, "symmetry": "B1g", "allowed_in": "Raman", "gruneisen_parameter": 1.06, "slope_cm-1_per_GPa": 4.8, "kinetic_energy_and_motion": "O 86%; stretches Ga–O antisymmetrically"}, {"frequency_cm-1": 515, "symmetry": "B2u", "allowed_in": "infrared", "gruneisen_parameter": 1.09, "slope_cm-1_per_GPa": 4.9, "kinetic_energy_and_motion": "O 88%; stretches Ga–O antisymmetrically"}, {"frequency_cm-1": 515, "symmetry": "Au", "allowed_in": "neither Raman nor infrared", "gruneisen_parameter": 1.06, "slope_cm-1_per_GPa": 4.8, "kinetic_energy_and_motion": "O 86%; stretches Ga–O antisymmetrically"}, {"frequency_cm-1": 516, "symmetry": "B3g", "allowed_in": "Raman", "gruneisen_parameter": 1.09, "slope_cm-1_per_GPa": 4.9, "kinetic_energy_and_motion": "O 89%; stretches Ga–O antisymmetrically"}, {"frequency_cm-1": 519, "symmetry": "Ag", "allowed_in": "Raman", "gruneisen_parameter": 1.01, "slope_cm-1_per_GPa": 4.6, "kinetic_energy_and_motion": "O 87%; stretches Ga–O antisymmetrically"}, {"frequency_cm-1": 519, "symmetry": "B2g", "allowed_in": "Raman", "gruneisen_parameter": 0.99, "slope_cm-1_per_GPa": 4.5, "kinetic_energy_and_motion": "O 87%; stretches Ga–O antisymmetrically"}, {"frequency_cm-1": 573, "symmetry": "B3u", "allowed_in": "infrared", "gruneisen_parameter": 0.97, "slope_cm-1_per_GPa": 4.8, "kinetic_energy_and_motion": "O 89%; stretches Ga–O antisymmetrically"}, {"frequency_cm-1": 611, "symmetry": "B1u", "allowed_in": "infrared", "gruneisen_parameter": 1.01, "slope_cm-1_per_GPa": 5.4, "kinetic_energy_and_motion": "O 89%; stretches Ga–O"}, {"frequency_cm-1": 631, "symmetry": "Ag", "allowed_in": "Raman", "gruneisen_parameter": 0.99, "slope_cm-1_per_GPa": 5.5, "kinetic_energy_and_motion": "O 92%; stretches Ga–O"}, {"frequency_cm-1": 632, "symmetry": "B3u", "allowed_in": "infrared", "gruneisen_parameter": 1.02, "slope_cm-1_per_GPa": 5.6, "kinetic_energy_and_motion": "O 91%; stretches Ga–O"}, {"frequency_cm-1": 646, "symmetry": "B1u", "allowed_in": "infrared", "gruneisen_parameter": 0.75, "slope_cm-1_per_GPa": 4.2, "kinetic_energy_and_motion": "O 84%; stretches Ga–O antisymmetrically"}, {"frequency_cm-1": 652, "symmetry": "B1u", "allowed_in": "infrared", "gruneisen_parameter": 1.1, "slope_cm-1_per_GPa": 6.3, "kinetic_energy_and_motion": "O 93%; stretches Ga–O"}, {"frequency_cm-1": 653, "symmetry": "B3u", "allowed_in": "infrared", "gruneisen_parameter": 1.07, "slope_cm-1_per_GPa": 6.1, "kinetic_energy_and_motion": "O 93%; stretches Ga–O"}, {"frequency_cm-1": 659, "symmetry": "B2g", "allowed_in": "Raman", "gruneisen_parameter": 0.92, "slope_cm-1_per_GPa": 5.3, "kinetic_energy_and_motion": "O 99%; stretches Ga–O symmetrically"}, {"frequency_cm-1": 660, "symmetry": "Ag", "allowed_in": "Raman", "gruneisen_parameter": 1.07, "slope_cm-1_per_GPa": 6.2, "kinetic_energy_and_motion": "O 94%; stretches Ga–O"}, {"frequency_cm-1": 666, "symmetry": "B2g", "allowed_in": "Raman", "gruneisen_parameter": 1.13, "slope_cm-1_per_GPa": 6.5, "kinetic_energy_and_motion": "O 88%; stretches Ga–O antisymmetrically"}], "bulk_modulus_GPa": 114, "percent_change_of_axes_for_1_percent_of_volume": {"a": 0.43, "b": 0.27, "c": 0.3}}, "ground_state": {"method": "r²SCAN", "program": "dft", "energy_above_hull_meV_per_atom": 0, "magnetic_order": "none"}, "notes_on_the_results": {"notes": ["A separate calculation of its harmonic spectrum, by frozen waves, found no imaginary mode at its own wavevectors.", "The remaining notes are on the crystal's structure and ground state.", "The crystal's relaxation began in space group Pna2_1 with 28 atoms in the primitive cell, and ended within 0.03 Å of the higher symmetry of space group Pnma.", "Learned potentials relaxed some other structures of this formula and put them higher, and DFT didn't calculate them, so one may still be lower."]}, "run_times": {"this_property": ["r²SCAN relaxation in a fixed cell, 8 runs (28 atoms, 108 k-points): from 22 s (2 steps) to 73 s (5 steps) on 16 vCPUs (AMD EPYC), summing to 6.4 min.", "r²SCAN DFPT Γ-point phonons with their ground state, 3 runs (28 atoms, 24 k-points): 33 s to 1.8 min each on 16 vCPUs, summing to 4.1 min.", "Together these used 2.8 vCPU-hours."]}}